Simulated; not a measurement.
{"material": "amorphous Zr₃₁Cu₂₇Mo₂₆N₁₆", "family": "amorphous metals", "design": {"base": "Zr", "second": "Cu", "second_percent": 27, "third": "N", "third_percent": 16, "fourth": "Mo", "fourth_percent": 26}, "nominal_atomic_percent": {"Cu": 27.0, "Mo": 26.0, "N": 16.0, "Zr": 31.0}, "method": "One cell of this glass, which learned potentials quenched from the melt and DFT then relaxed. One cell's values scatter about the glass's. Where there is nitrogen, springs keep its atoms from pairing while a cell is hot, so a real melt might lose that nitrogen as gas. So fast a quench leaves more disorder than a real glass has, and the composition may really crystallise or unmix. VASP then calculated the cells in r²SCAN at one k-point, without spin. A cell counts as relaxed if no force is over 0.15 eV/Å. For the moduli, our DFT code relaxed the atoms of this cell further, to a tolerance of 0.01 eV/Å, in r²SCAN at one k-point, at VASP's volume and with spin treated as in VASP. No atom moved by more than 0.09 Å. Our DFT code then relaxed the atoms again under each of six strains, at ±1%. A cell gives no moduli if an atom then moves by over 0.15 Å. One k-point is coarse for a metal, so a finer mesh could move the moduli either way. The moduli are Voigt's averages, an upper bound. Neighbours are counted within the mean of their solid-angle shells (but within 0.4 Å of the sum of their covalent radii for a pair with N), and their means are over the atoms. The mean bond length averages each kind of bond's median. The formation energy is from the elements' crystals and molecules, whose runs had their own cutoff and k-meshes, with no correction.", "check_against_measurements": {"summary": "Against measurements on amorphous metals, this method's mean error, and its root-mean-square error in a change, were: density 3% high and 9% (31 cases); Young's modulus 9% low and 17% (58 cases, and 2 with no value). Over amorphous materials of all sorts, they were 1% high and 2% for 50 bond lengths, and 1% high and 13% for 53 coordination numbers. No formation energy or thermal conductivity was compared. Magnetisations were compared almost only for alloys rich in Fe, Co and Ni. The spins start parallel, so a dilute alloy can keep a moment here and really be no ferromagnet, as Co₄₅Y₅₅ did, with 0.12 T. Moduli for which DFT relaxed the atoms under strain, as here, weren't compared with measurements. In those that were, a learned potential proposed how the atoms shift, which relaxes them less fully, and so gives stiffer values. So this record's method is probably further below measured moduli, on average, than that comparison shows.", "properties": {"density": {"bar": "missed, with an error in a change of 9%, against a bar of 5.5% and 80% for predicting no change", "least_change_taken_as_resolved": "10%"}, "Young's modulus": {"bar": "unchecked", "least_change_taken_as_resolved": "22%"}}}, "atoms_in_the_cell": {"Cu": 26, "Mo": 25, "N": 16, "Zr": 30}, "density_g_per_cm3": 7.856, "youngs_modulus_gpa": 114.344, "mean_coordination": 10.99, "mean_bond_length_angstrom": 2.805, "formation_energy_ev_per_atom": -0.346, "bulk_modulus_gpa": 150.41, "shear_modulus_gpa": 41.631, "failures": [], "structure_from_the_learned_potential": {"cubic_cell_side_angstrom": 11.397, "positions_angstrom": {"Cu": [[8.658, 8.177, 5.262], [10.135, 9.574, 6.771], [2.205, 8.441, 9.353], [5.363, 10.973, 1.761], [4.844, 1.146, 3.915], [6.485, 6.875, 0.304], [9.865, 0.969, 2.279], [7.183, 6.427, 2.847], [11.187, 8.546, 9.266], [6.811, 1.46, 5.078], [4.463, 7.48, 9.664], [2.438, 4.589, 2.891], [0.655, 1.072, 0.952], [6.343, 8.633, 2.027], [2.813, 3.554, 7.296], [10.046, 1.036, 11.208], [4.686, 3.367, 2.635], [4.687, 1.783, 0.871], [8.942, 7.886, 8.444], [6.808, 6.546, 9.283], [0.83, 10.261, 7.985], [2.198, 3.929, 9.639], [10.958, 8.458, 4.607], [0.124, 10.443, 10.814], [8.487, 5.752, 1.142], [3.443, 3.107, 4.659]], "Mo": [[9.557, 10.65, 4.373], [0.91, 10.411, 5.386], [1.072, 8.14, 0.252], [9.009, 3.113, 0.986], [10.98, 1.051, 6.512], [2.259, 5.779, 0.245], [7.022, 1.705, 2.443], [6.705, 3.782, 1.001], [7.214, 9.395, 7.056], [6.916, 10.523, 4.024], [8.495, 0.266, 6.463], [6.544, 0.667, 8.023], [5.201, 2.554, 6.617], [5.296, 4.84, 7.61], [2.322, 3.186, 0.684], [7.93, 2.995, 6.933], [0.281, 5.986, 9.795], [5.385, 7.746, 7.322], [11.326, 3.58, 10.892], [2.727, 1.553, 2.544], [5.272, 10.689, 5.962], [9.177, 8.204, 2.668], [0.596, 0.933, 3.885], [9.153, 2.2, 9.122], [6.841, 3.473, 9.165]], "N": [[0.299, 5.327, 3.356], [10.608, 5.299, 6.195], [2.756, 0.415, 9.757], [1.13, 2.358, 7.341], [8.219, 10.163, 10.847], [10.889, 7.992, 1.59], [5.719, 2.903, 10.816], [4.458, 0.769, 7.414], [8.356, 4.301, 5.225], [5.547, 11.303, 9.77], [5.943, 6.074, 6.022], [3.078, 10.438, 5.665], [11.249, 2.601, 4.768], [1.913, 6.421, 6.104], [3.701, 7.613, 4.047], [2.207, 9.147, 1.79]], "Zr": [[5.865, 7.863, 4.612], [1.676, 7.247, 3.245], [2.615, 6.087, 8.226], [2.973, 8.397, 6.057], [9.706, 5.715, 4.197], [9.372, 10.733, 9.095], [4.298, 1.903, 9.462], [11.027, 5.823, 1.253], [11.026, 3.912, 7.887], [0.947, 4.417, 5.259], [9.367, 8.227, 11.238], [0.112, 3.217, 2.517], [3.899, 10.425, 8.554], [6.416, 4.328, 4.512], [2.6, 1.084, 6.182], [9.0, 5.125, 9.982], [4.551, 5.984, 2.266], [3.929, 8.305, 0.712], [4.733, 4.962, 10.616], [2.766, 11.022, 0.282], [0.916, 1.335, 9.294], [3.826, 5.655, 5.353], [3.305, 10.136, 3.458], [0.174, 10.027, 2.201], [6.474, 9.392, 9.986], [7.065, 1.025, 10.878], [9.16, 2.438, 4.38], [7.992, 5.888, 6.777], [8.208, 10.478, 1.55], [11.372, 7.088, 6.873]]}}, "structure_relaxed_by_dft": {"cubic_cell_side_angstrom": 11.401, "positions_angstrom": {"Cu": [[8.801, 8.228, 5.448], [10.261, 9.689, 6.76], [2.161, 8.366, 9.462], [5.512, 10.773, 1.606], [4.789, 0.924, 3.787], [6.196, 7.201, 0.151], [9.837, 1.092, 2.333], [7.408, 6.117, 2.424], [11.167, 8.699, 9.282], [6.7, 1.512, 5.055], [4.603, 7.414, 9.532], [2.649, 4.402, 2.9], [0.56, 1.058, 1.082], [6.395, 8.561, 2.061], [2.808, 3.569, 7.229], [9.953, 1.328, 11.283], [4.775, 3.265, 2.858], [4.659, 1.554, 1.198], [9.003, 8.002, 8.239], [6.966, 6.554, 9.288], [1.076, 10.075, 7.81], [2.224, 3.927, 9.572], [11.026, 8.493, 4.553], [11.269, 10.561, 11.031], [7.86, 5.586, 0.152], [3.445, 3.008, 4.816]], "Mo": [[9.564, 10.738, 4.379], [0.996, 10.522, 5.217], [0.74, 8.227, 0.305], [8.95, 3.416, 1.221], [11.05, 0.88, 6.633], [2.207, 5.647, 0.326], [7.106, 1.409, 2.516], [6.605, 3.584, 1.2], [7.238, 9.434, 7.038], [6.948, 10.501, 3.977], [8.451, 0.29, 6.421], [6.542, 0.641, 8.057], [5.212, 2.53, 6.784], [5.335, 4.876, 7.663], [2.354, 3.078, 0.597], [7.86, 2.998, 6.989], [0.381, 6.059, 9.93], [5.465, 7.768, 7.248], [11.38, 3.66, 10.824], [2.535, 1.688, 2.707], [5.242, 10.646, 5.968], [9.002, 8.224, 2.88], [0.495, 1.227, 3.997], [9.215, 2.247, 9.07], [6.905, 3.617, 9.238]], "N": [[0.181, 5.511, 3.252], [10.603, 5.419, 6.193], [2.796, 0.36, 9.948], [1.298, 2.048, 7.614], [8.214, 10.208, 10.788], [10.194, 8.543, 1.289], [5.804, 2.904, 10.828], [4.47, 0.675, 7.517], [8.385, 4.273, 5.334], [5.597, 0.022, 9.86], [5.985, 6.058, 6.044], [3.161, 10.46, 5.219], [11.282, 2.628, 5.414], [1.895, 6.501, 6.084], [3.772, 7.553, 4.069], [2.162, 9.082, 1.73]], "Zr": [[6.072, 7.762, 4.597], [1.693, 7.113, 3.093], [2.661, 6.1, 8.209], [2.981, 8.474, 6.05], [9.652, 5.719, 4.185], [9.368, 10.853, 9.072], [4.316, 1.87, 9.634], [10.583, 6.136, 1.25], [11.249, 3.636, 7.63], [0.936, 4.612, 5.132], [9.083, 8.124, 10.884], [0.116, 3.515, 2.304], [3.848, 10.376, 8.734], [6.472, 4.383, 4.569], [2.687, 0.952, 6.345], [9.308, 5.088, 9.586], [4.597, 6.07, 2.371], [3.674, 8.145, 0.472], [4.731, 4.939, 10.717], [2.685, 11.028, 0.474], [0.93, 1.163, 9.474], [3.835, 5.666, 5.369], [3.668, 9.666, 3.316], [0.232, 9.979, 2.389], [6.458, 9.508, 9.958], [7.134, 1.085, 10.968], [9.294, 2.533, 4.513], [8.098, 5.931, 6.78], [8.454, 10.392, 1.461], [11.388, 7.143, 6.901]]}}, "run_times": ["tight r²SCAN relaxation in our DFT code, 6 runs (97 to 103 atoms): 41 to 129 s each on 16 vCPUs (AMD EPYC, Intel Xeon).", "r²SCAN relaxations in our DFT code at a strain of each sign, 27 runs (97 to 103 atoms): 65 to 239 s each on 16 vCPUs (AMD EPYC, Intel Xeon)."]}